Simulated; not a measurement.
{"formula": "Pd8AlSn2", "space_group": "Immm", "property": "relaxed structure and formation energy", "method": {"name": "r²SCAN", "program": "dft", "known_error": "On alloys and other crystals with few anions or none in our tests, it missed measured formation enthalpies by 0.05 eV per atom and volumes by 1.5% on average. Its competing phases and elements may have used any of our builds. Put on one zero, their energies agreed within 0.13 meV per atom in nine of ten, but about one magnetic run in fifty ended in another state."}, "notes": ["A learned potential took the relaxation's first steps, and DFT finished it. No distortion of lower symmetry was looked for, except any that an order of spins or orbitals brings, so the crystal may be unstable against one.", "The values with spin–orbit coupling rest on a further run, with no atom moved. All the others leave it out.", "The hull is built from a list of measured and predicted phases of these elements, in the same method. Most of those were relaxed by a learned potential and then loosely by DFT, which in a few left the potential's cell as it was.", "In our tests the cohesive energies of 22 transition metals missed by 0.4 eV per atom on average, and a compound carries its elements' errors in proportion.", "The states at the Fermi level are averaged over about 0.1 eV.", "A label such as Pd1 counts that element's sites, in the structure's order.", "The formation energy is relative to fcc Pd (ferromagnetic in r²SCAN, unlike the real metal; the moments lower that metal by about 10 meV per Pd atom), fcc Al and grey Sn.", "Our list of phases has no other structure of this formula, so none was compared.", "r²SCAN puts grey tin, the reference for Sn, about 0.1 eV per atom too far below white tin, the metal (against the real difference in Mehl et al., arXiv:2010.07168). So a metal's formation energy can be about 0.1 eV too high for each Sn atom, as our fit to measured intermetallics also finds, with a wide scatter. That changes its energy above the hull only where elemental Sn is a competing phase."], "structure": {"cell": {"a": 4.1, "b": 7.33, "c": 11.882}, "sites": [["Pd", "4g", 0, 0.2901, 0], ["Pd", "4i", 0, 0, 0.1437], ["Pd", "8l", 0, 0.2379, 0.341], ["Al", "2b", 0, 0.5, 0.5], ["Sn", "4j", 0.5, 0, 0.3182]], "relaxed_in": "r²SCAN", "before_relaxation": {"source": "a calculated one from the Alexandria database", "space_group": "Immm", "cell": {"a": 4.131, "b": 7.386, "c": 12.053}, "sites": [["Pd", "4g", 0, 0.2831, 0], ["Pd", "4i", 0, 0, 0.1485], ["Pd", "8l", 0, 0.2405, 0.3407], ["Al", "2b", 0, 0.5, 0.5], ["Sn", "4j", 0.5, 0, 0.3215]]}}, "values": {"formation_energy_eV_per_atom": -0.532, "energy_above_hull_meV_per_atom": 58, "cohesive_energy_eV_per_atom": 4.43, "band_gap_eV": 0.0, "states_at_fermi_level_per_eV_per_atom": 0.29, "unenhanced_sommerfeld_coefficient_mJ_per_K2_per_mol_of_atoms": 0.69, "density_g_per_cm3": 10.38, "volume_Å3_per_atom": 16.23, "magnetic_order": "none", "formation_energy_with_spin_orbit_eV_per_atom": -0.526, "band_gap_with_spin_orbit_eV": 0.0, "states_at_fermi_level_with_spin_orbit_per_eV_per_atom": 0.3, "dimensions_of_bonding": 3, "is_polar": false, "nearest_neighbours_Å": {"Pd–Sn": 2.65, "Pd–Al": 2.67}, "neighbours": {"Pd1": "2 Sn at 2.65 Å, 7 Pd (2 at 2.73, 4 at 2.80 and 1 at 3.08 Å) and 2 Al at 2.95 Å", "Pd2": "2 Al at 2.67 Å, 8 Pd (2 at 2.73, 4 at 2.82 and 2 at 2.92 Å) and 2 Sn at 2.92 Å [cuboctahedron]", "Pd3": "1 Al at 2.69 Å, 3 Sn at 2.70 Å and 7 Pd at 2.80 to 2.98 Å", "Al": "12 Pd (4 at 2.67, 4 at 2.69 and 4 at 2.95 Å) [cuboctahedron]", "Sn": "10 Pd (2 at 2.65, 6 at 2.70 and 2 at 2.92 Å)"}, "shortest_distances_of_other_pairs_Å": {"Al–Sn": 3.78}, "lowest_mixture_of_other_formulas": [{"formula": "Pd3Sn", "space_group": "Pm-3m", "share_of_atoms": 0.727, "formation_energy_eV_per_atom": -0.5, "structure_is_from": "the Materials Project"}, {"formula": "Pd2Al", "space_group": "Pnma", "share_of_atoms": 0.273, "formation_energy_eV_per_atom": -0.828, "structure_is_from": "the Materials Project"}], "energy_above_that_mixture_meV_per_atom": 58}, "notes_on_the_results": {"notes": ["No lower state came from starting with parallel spins."]}, "run_times": {"relaxation_and_ground_state": ["The learned potential PET-MAD, first guess at the structure, which DFT may not use (11 atoms): 14 s on 4 vCPUs (Intel Xeon).", "r²SCAN single point, 5 runs (11 atoms): from 10 s (48 k-points, spin-polarised) to 63 s (540 k-points) on 4 vCPUs, summing to 2.6 min.", "r²SCAN relaxation, 2 runs (11 atoms, 6 steps): 13 s (189 k-points) and 27 s (540 k-points) on 16 vCPUs (Intel Xeon).", "r²SCAN single point with band energies (11 atoms, 288 k-points, bands at 192 k-points): 13 s on 16 vCPUs (AMD EPYC).", "r²SCAN single point with density of states (11 atoms, 128 k-points, 1,024-point k-mesh for the density of states): 9 s on 16 vCPUs (AMD EPYC).", "r²SCAN+SOC single point with density of states (11 atoms, 128 k-points, 1,024-point k-mesh for the density of states): 51 s on 16 vCPUs (Intel Xeon).", "Together these used 42 vCPU-minutes."]}}